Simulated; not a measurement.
{"formula": "Nb5Ge3", "space_group": "I4/mcm", "property": "relaxed structure and ground state", "method": {"name": "LAK", "program": "VASP 6.6.1", "in_general": "The crystal is relaxed with density functional theory in VASP, a plane-wave PAW code, using LAK, a meta-GGA functional, with spin. DFT starts from a learned potential's guess (PET-MAD or PET-OMat) where that lies near the starting structure, and from the starting structure too where the guess goes far. A few collinear magnetic orders are tried wherever a moment survives, and the relaxation keeps the starting symmetry unless such an order lowers it. All this is at 0 K, for perfectly ordered crystals, without zero-point energy, spin–orbit coupling, a Hubbard U or long-range dispersion forces. VASP gives the energies, forces and stresses, and our own optimiser moves the atoms and the cell, with the stress corrected for the finite cutoff."}, "values": {"volume_Å3_per_atom": 17.26, "density_g_per_cm3": 8.21, "formation_energy_eV_per_atom": -0.544, "band_gap_eV": 0.0, "magnetic_order": "none"}, "structure": {"cell": {"a": 10.31, "c": 5.197}, "sites": [["Nb", "4b", 0, 0.5, 0.25], ["Nb", "16k", 0.0756, 0.2222, 0], ["Ge", "4a", 0, 0, 0.25], ["Ge", "8h", 0.1651, 0.6651, 0]], "relaxed_in": "LAK", "starting_structure": "a calculated one from the Materials Project", "before_relaxation": {"space_group": "I4/mcm", "cell": {"a": 10.213, "c": 5.162}, "sites": [["Nb", "4b", 0, 0.5, 0.25], ["Nb", "16k", 0.0757, 0.2223, 0], ["Ge", "4a", 0, 0, 0.25], ["Ge", "8h", 0.1652, 0.6652, 0]]}}, "notes_on_the_results": {"notes": ["Relaxed Nb₅Ge₃: space group I4/mcm, 16 atoms in the primitive cell, 17.26 Å³ per atom, 8.21 g/cm³", "Neighbours: Nb1 has 10 Nb (2 at 2.60 and 8 at 3.24 Å) and 4 Ge at 2.74 Å. Nb2 has 6 Ge (2 at 2.74, 2 at 2.75 and 2 at 2.99 Å) and 9 Nb at 2.95 to 3.42 Å. Ge1 has 2 Ge at 2.60 Å and 8 Nb at 2.75 Å. Ge2 has 10 Nb (6 at 2.74 and 4 at 2.99 Å).", "Formation energy: −0.544 eV per atom, from bcc Nb (space group Im-3m) and Ge (space group Fd-3m).", "Magnetism: no moments. No lower state came from starting with parallel spins.", "Band gap (LAK): none, so it is a metal. The density of states at the Fermi level, averaged over about 0.1 eV, is 0.45 per eV per atom."]}, "run_times": {"this_calculation": ["VASP, LAK single point, 3 runs (16 atoms, light settings): from 5.4 min (81 k-points) to 12 min (81 k-points, spin-polarised) on 4 vCPUs (AMD EPYC), summing to 23 min.", "VASP, LAK single point (16 atoms, 160 k-points): 5.3 min on 16 vCPUs (AMD EPYC).", "The learned potential PET-OMat, finite-difference Hessian to precondition DFT's relaxation, 2 runs (16 atoms): 10 to 12 s each on 4 vCPUs (AMD EPYC).", "VASP, LAK relaxation, 2 runs (16 atoms): 12 min (81 k-points, 4 steps) and 14 min (160 k-points, 3 steps) on 16 vCPUs (AMD EPYC).", "VASP, LAK single point with band energies (16 atoms, 160 k-points, bands at 67 k-points): 11 min on 16 vCPUs (Intel Xeon).", "Together these used 13 vCPU-hours."]}}